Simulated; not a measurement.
{"material": "amorphous SiO₂/largely crystalline HfO₂ with an oxide layer of 75% Dy and 25% Y", "family": "dipole layers between amorphous silica and largely crystalline hafnia", "design": {"dopant": "Y", "codopant": "Dy", "share": 75}, "added_cations_1e14_per_cm2": {"Dy": 5.44, "Y": 1.81}, "method": "Learned potentials made this structure. NEP89 quenched the two films, and PET-MAD relaxed them, and then, with every mass set to 25 u, melted the middle of the stack at 5000 K, held it at 3200 K for 4.5 ps, cooled it to 1400 K in 9 ps and then to 100 K, and relaxed it. r²SCAN in our DFT code at 500 eV (PAW, Γ point, dipole correction) then relaxed it for up to 12 steps, towards 0.12 eV/Å. Atoms tagged 0 stayed where the potentials put them, and those tagged 2 moved as one body. The undoped stacks' and crystalline oxides' values were calculated beforehand in our DFT code, with the same PAW files. A threshold shift is the vacuum step of a blank, which is the same stack with a layer of HfO₂, less this stack's. The learned potential is poor for open 4f shells, so it melted Y in place of Dy, and only the DFT relaxation tells the two apart. There Dy is trivalent, with its 4f electrons held in the core, so their levels are left out of the gap.", "check_against_measurements": "This method missed its check: for six elements, differences between mean shifts were 0.32 V off, where 0.25 was allowed and predicting no change gives 0.44. That supports a large change's direction, and not its size. The other quantities are unchecked. Measured with Dy alone, in other stacks: about −0.25 V from a 1 nm cap, of which an unknown share reached the interface (Van Elshocht et al., Journal of Vacuum Science and Technology B 27, 209, 2009). Measured with Y alone, in other stacks: −0.14 V for 0.1 nm of its oxide, and −0.22 V for 0.7 nm (Zheng et al., IEEE Transactions on Electron Devices, 2022).", "limits": "There is no silicon channel, gate metal or fixed charge, and the layer was put at the interface by hand. The potentials have no explicit long-range electrostatics. PET-MAD's energies favour large dipoles more than r²SCAN's do, so it probably exaggerates differences between layers. The slab's free faces can set its gap. The melt's height is fixed by an assumed volume for each oxide, which the added thickness mostly repeats.", "note": "This is one small glass. Its step scatters from glass to glass by 0.6 to 1.2 V, depending on the layer, so only the mean of many is a prediction. A state's shares are as our DFT code divides it among the atoms, and another division would give other shares.", "caution": "Some of these results are doubtful; see the notes after them.", "zero_of_the_shifts": "The blank only adds HfO₂ to HfO₂, which should shift nothing, yet its vacuum step lies 0.26 ± 0.05 V from that of the stack with no layer, for an unknown cause. So the zero of these shifts is unsure by about that much, and those from the blank were mostly more negative than the measured ones.", "threshold_shift_of_all_cells_V": {"mean": -0.321, "standard_error": 0.068, "cells": 128, "mean_from_the_stack_with_no_layer": -0.056}, "r2SCAN": {"vacuum_step_hafnia_less_silica_eV": -0.979, "slab_gap_eV": 4.223, "highest_filled_state_shares": {"O": 0.95, "Si": 0.03, "Hf": 0.0, "Dy": 0.01, "Y": 0.0}, "lowest_empty_state_shares": {"O": 0.42, "Si": 0.0, "Hf": 0.53, "Dy": 0.04, "Y": 0.01}, "threshold_shift_V": -0.41, "largest_force_left_eV_per_angstrom": 0.331, "dopants": {"Dy": {"effective_coordination_number": 5.51, "oxygen_bond_angstrom": 2.263, "share_of_its_oxygens_on_Si": 0.35, "share_of_its_oxygens_on_Hf": 0.65}, "Y": {"effective_coordination_number": 5.09, "oxygen_bond_angstrom": 2.242, "share_of_its_oxygens_on_Si": 0.64, "share_of_its_oxygens_on_Hf": 0.55}}, "Si_O_Si_bridges": 41, "oxygens_on_one_Si": 14, "O_O_bonds": 0}, "structure_from_the_learned_potentials": {"cell_angstrom": [10.5, 10.5, 29.0], "elements": "O O O Si O O Si Si O O O O O O Si O O Si Si O O O Si O O Si Si Si Si O O O Si Si O O O O O O O O O Si O Si O O O O O O Si Si Si O Si O Si O Si O O Si O Si Si O O O O O O O Hf O O O Hf O O O Hf O O O O Hf Hf Hf O Hf Hf Hf O Hf Hf O Hf O Hf Hf O O O Hf Hf O O O O O Hf O O O Hf O O O Hf Hf O Hf O Hf Hf O O O O O O O O O Hf O O O O O O O O O O Dy O O Dy Dy O Y O O O Dy O Dy Y O Dy O", "tags": "00101011101100111000011000001111010101111000110011001100011111110000110021212221121112122211212111211121221221111212221222212111111222112222121211111111111111111111", "positions_angstrom": [[1.993, 1.491, 8.807], [4.124, 2.274, 7.41], [2.052, 8.717, 12.019], [9.264, 4.665, 5.886], [8.374, 8.767, 9.964], [5.684, 2.677, 5.379], [4.808, 10.485, 9.469], [4.468, 2.951, 10.692], [8.242, 0.78, 10.257], [8.797, 4.752, 7.441], [7.232, 8.502, 12.37], [1.182, 5.898, 9.881], [2.145, 7.383, 7.87], [10.11, 0.345, 8.563], [6.595, 5.332, 10.601], [9.974, 9.375, 12.219], [3.426, 3.583, 9.628], [0.971, 0.713, 7.8], [4.201, 2.12, 5.804], [4.209, 0.537, 5.442], [8.827, 8.846, 5.896], [6.339, 3.634, 13.693], [8.705, 10.175, 9.161], [0.707, 1.694, 6.517], [6.186, 9.282, 5.875], [2.077, 8.446, 6.638], [9.853, 7.606, 6.205], [4.667, 9.713, 6.263], [7.722, 3.863, 12.959], [0.362, 6.886, 12.185], [8.824, 3.273, 9.624], [6.808, 4.823, 9.077], [0.854, 7.152, 8.835], [8.956, 2.151, 10.766], [7.365, 2.613, 7.51], [2.676, 0.503, 12.875], [4.688, 10.034, 7.852], [3.401, 10.222, 10.258], [3.675, 2.829, 12.079], [0.591, 8.355, 9.929], [4.47, 9.107, 12.398], [10.065, 7.369, 7.832], [2.804, 2.816, 5.232], [7.881, 3.848, 8.427], [5.101, 1.597, 9.964], [6.396, 10.017, 15.569], [1.689, 9.894, 7.242], [1.978, 3.761, 7.508], [0.903, 4.454, 12.305], [6.398, 6.928, 10.457], [3.549, 8.567, 5.962], [7.71, 10.076, 7.899], [3.213, 9.874, 11.841], [1.452, 5.75, 11.534], [2.926, 2.761, 8.377], [8.186, 3.61, 5.213], [1.425, 3.113, 6.123], [5.946, 9.545, 10.124], [6.645, 7.756, 13.742], [5.714, 8.863, 14.574], [6.958, 8.44, 10.751], [8.055, 2.436, 12.131], [8.921, 4.206, 13.932], [0.52, 8.422, 11.557], [9.304, 6.249, 5.469], [7.235, 2.443, 5.887], [7.643, 9.903, 6.288], [7.726, 0.898, 5.597], [10.376, 1.781, 11.381], [2.936, 6.046, 12.133], [0.268, 4.088, 5.552], [0.856, 7.983, 5.654], [8.344, 4.806, 23.735], [3.508, 5.292, 15.106], [1.8, 3.053, 23.359], [9.226, 9.484, 17.829], [8.342, 1.306, 23.73], [0.328, 10.054, 21.973], [9.715, 8.303, 22.26], [1.672, 1.206, 19.598], [4.119, 9.959, 18.113], [0.326, 3.055, 21.971], [2.444, 4.019, 16.169], [9.535, 6.545, 17.997], [1.478, 3.178, 17.903], [3.051, 10.061, 21.776], [7.047, 4.917, 19.849], [1.801, 10.054, 23.361], [1.801, 6.552, 23.354], [7.051, 6.553, 23.362], [3.995, 3.186, 17.778], [2.801, 3.087, 19.57], [4.467, 8.306, 22.257], [2.883, 10.052, 19.687], [3.095, 8.306, 23.727], [5.277, 1.305, 18.092], [8.182, 3.214, 19.628], [6.693, 9.0, 16.834], [7.047, 3.053, 23.359], [4.22, 1.431, 19.982], [0.271, 4.893, 18.284], [8.317, 9.839, 19.655], [0.652, 1.304, 23.787], [7.038, 6.742, 17.859], [3.095, 4.803, 23.725], [9.714, 1.304, 22.259], [8.478, 7.861, 16.694], [5.904, 8.307, 23.787], [5.577, 3.052, 21.969], [4.214, 8.362, 20.19], [6.622, 2.781, 18.425], [9.407, 3.276, 18.061], [5.57, 8.413, 18.522], [3.053, 6.555, 21.771], [5.572, 6.597, 13.383], [5.579, 6.555, 21.973], [4.462, 1.303, 22.259], [0.654, 4.806, 23.785], [9.174, 1.259, 19.944], [8.302, 10.054, 21.776], [7.05, 10.054, 23.359], [9.713, 4.804, 22.26], [8.345, 8.304, 23.733], [2.024, 0.396, 14.985], [0.654, 8.301, 23.786], [2.872, 6.569, 19.547], [8.246, 6.582, 19.653], [5.493, 0.731, 16.132], [10.215, 7.64, 15.673], [1.836, 8.418, 19.179], [6.979, 8.225, 19.919], [8.301, 6.554, 21.777], [0.329, 6.553, 21.965], [5.902, 4.804, 23.784], [6.562, 0.053, 18.965], [9.54, 4.855, 20.085], [4.466, 4.804, 22.255], [5.901, 1.303, 23.786], [3.048, 3.049, 21.772], [3.093, 1.305, 23.735], [4.173, 4.764, 20.041], [8.299, 3.057, 21.775], [9.482, 8.237, 20.22], [5.581, 10.055, 21.966], [0.624, 4.751, 15.901], [2.459, 8.897, 15.105], [1.652, 4.827, 19.845], [0.094, 1.36, 18.086], [7.705, 5.017, 11.736], [4.397, 6.778, 18.206], [1.317, 8.265, 16.964], [3.591, 7.666, 13.662], [1.325, 0.093, 16.82], [10.092, 5.88, 14.28], [7.793, 10.424, 14.893], [0.344, 0.991, 14.18], [7.856, 7.245, 14.716], [9.01, 0.419, 13.216], [2.516, 2.452, 14.951], [5.563, 4.867, 18.32], [1.493, 2.407, 12.666], [5.388, 4.298, 11.051], [4.523, 4.58, 13.307], [1.883, 6.146, 17.741]]}, "structure_after_r2SCAN": {"cell_angstrom": [10.5, 10.5, 29.0], "elements": "O O O Si O O Si Si O O O O O O Si O O Si Si O O O Si O O Si Si Si Si O O O Si Si O O O O O O O O O Si O Si O O O O O O Si Si Si O Si O Si O Si O O Si O Si Si O O O O O O O Hf O O O Hf O O O Hf O O O O Hf Hf Hf O Hf Hf Hf O Hf Hf O Hf O Hf Hf O O O Hf Hf O O O O O Hf O O O Hf O O O Hf Hf O Hf O Hf Hf O O O O O O O O O Hf O O O O O O O O O O Dy O O Dy Dy O Y O O O Dy O Dy Y O Dy O", "tags": "00101011101100111000011000001111010101111000110011001100011111110000110021212221121112122211212111211121221221111212221222212111111222112222121211111111111111111111", "positions_angstrom": [[1.993, 1.491, 8.807], [4.124, 2.274, 7.41], [2.006, 8.809, 12.055], [9.264, 4.665, 5.886], [8.41, 8.752, 9.902], [5.684, 2.677, 5.379], [4.848, 10.496, 9.432], [4.55, 2.927, 10.591], [8.224, 0.792, 10.222], [8.797, 4.752, 7.441], [7.224, 8.434, 12.231], [1.133, 5.86, 9.802], [2.145, 7.383, 7.87], [10.11, 0.345, 8.563], [6.607, 5.34, 10.592], [9.928, 9.361, 12.171], [3.5, 3.614, 9.571], [0.971, 0.713, 7.8], [4.201, 2.12, 5.804], [4.209, 0.537, 5.442], [8.827, 8.846, 5.896], [6.332, 3.685, 13.73], [8.706, 10.186, 9.15], [0.707, 1.694, 6.517], [6.186, 9.282, 5.875], [2.077, 8.446, 6.638], [9.853, 7.606, 6.205], [4.667, 9.713, 6.263], [7.706, 3.86, 12.959], [0.38, 6.871, 12.091], [8.839, 3.264, 9.624], [6.789, 4.788, 9.073], [0.854, 7.152, 8.835], [8.918, 2.143, 10.783], [7.365, 2.613, 7.51], [3.031, 0.457, 12.88], [4.688, 10.034, 7.852], [3.451, 10.269, 10.246], [3.732, 2.737, 11.935], [0.642, 8.367, 9.913], [4.463, 8.787, 12.152], [10.065, 7.369, 7.832], [2.804, 2.816, 5.232], [7.881, 3.848, 8.427], [5.191, 1.602, 9.853], [6.159, 10.201, 15.058], [1.689, 9.894, 7.242], [1.978, 3.761, 7.508], [0.86, 4.349, 12.095], [6.413, 6.912, 10.324], [3.549, 8.567, 5.962], [7.71, 10.076, 7.899], [3.316, 9.778, 11.791], [1.421, 5.681, 11.431], [2.926, 2.761, 8.377], [8.186, 3.61, 5.213], [1.425, 3.113, 6.123], [5.987, 9.551, 10.046], [6.523, 7.702, 13.502], [5.59, 8.806, 14.341], [6.971, 8.418, 10.635], [7.995, 2.456, 12.107], [8.928, 4.187, 13.908], [0.522, 8.44, 11.531], [9.304, 6.249, 5.469], [7.235, 2.443, 5.887], [7.643, 9.903, 6.288], [7.726, 0.898, 5.597], [10.303, 1.716, 11.495], [2.887, 5.969, 12.044], [0.268, 4.088, 5.552], [0.856, 7.983, 5.654], [8.373, 5.147, 23.162], [3.644, 5.619, 14.925], [1.828, 3.394, 22.786], [9.366, 9.888, 17.268], [8.37, 1.647, 23.158], [0.357, 10.395, 21.401], [9.743, 8.644, 21.687], [1.679, 1.61, 19.202], [4.239, 10.277, 17.656], [0.355, 3.396, 21.399], [2.485, 4.319, 15.81], [9.54, 6.922, 17.445], [1.472, 3.498, 17.448], [3.08, 10.402, 21.203], [7.056, 5.241, 19.248], [1.829, 10.395, 22.788], [1.829, 6.893, 22.782], [7.08, 6.894, 22.79], [3.984, 3.504, 17.242], [2.813, 3.44, 19.079], [4.495, 8.647, 21.684], [2.832, 10.406, 19.08], [3.123, 8.647, 23.154], [5.286, 1.634, 17.613], [8.175, 3.536, 19.042], [6.695, 9.465, 16.44], [7.076, 3.394, 22.787], [4.268, 1.785, 19.398], [0.266, 5.231, 17.782], [8.366, 10.214, 19.103], [0.68, 1.646, 23.214], [7.014, 7.097, 17.35], [3.124, 5.144, 23.152], [9.743, 1.645, 21.687], [8.429, 8.222, 16.204], [5.932, 8.648, 23.214], [5.605, 3.394, 21.396], [4.221, 8.678, 19.638], [6.625, 3.139, 17.802], [9.422, 3.604, 17.516], [5.545, 8.683, 18.026], [3.082, 6.896, 21.198], [5.518, 6.499, 13.169], [5.608, 6.896, 21.4], [4.49, 1.644, 21.687], [0.682, 5.148, 23.212], [9.26, 1.61, 19.398], [8.331, 10.395, 21.203], [7.078, 10.395, 22.786], [9.741, 5.145, 21.687], [8.374, 8.645, 23.16], [2.676, 0.486, 14.963], [0.682, 8.642, 23.213], [2.892, 6.896, 19.033], [8.238, 6.924, 19.114], [4.988, 0.797, 15.44], [10.107, 8.052, 15.127], [1.816, 8.72, 18.802], [7.017, 8.617, 19.365], [8.33, 6.895, 21.204], [0.358, 6.894, 21.392], [5.931, 5.145, 23.211], [6.681, 0.57, 18.474], [9.535, 5.198, 19.521], [4.494, 5.145, 21.682], [5.929, 1.644, 23.213], [3.076, 3.39, 21.199], [3.122, 1.646, 23.162], [4.211, 5.098, 19.473], [8.327, 3.398, 21.202], [9.505, 8.572, 19.636], [5.61, 10.396, 21.394], [0.648, 5.085, 15.528], [2.578, 9.023, 15.024], [1.662, 5.159, 19.343], [0.175, 1.684, 17.589], [7.714, 5.054, 11.748], [4.391, 7.092, 17.657], [1.078, 8.586, 16.669], [3.511, 7.522, 13.613], [1.786, 0.335, 16.823], [9.909, 6.03, 14.024], [7.508, 10.69, 14.359], [0.784, 1.019, 14.26], [7.74, 7.239, 14.496], [9.359, 0.533, 13.281], [2.79, 2.894, 14.503], [5.578, 5.192, 17.699], [1.631, 2.361, 12.571], [5.441, 4.253, 11.039], [4.464, 4.449, 13.218], [1.837, 6.538, 17.281]]}, "notes_on_the_results": {"known_limit": "Where our DFT code holds a lanthanide's 4f shell in the core, it uses pslibrary's PAW files with an added f projector. That projector was set by agreement with VASP, so a repeat in VASP isn't wholly independent. "}, "run_times": ["melt and quench of 2 cells with the learned potential PET-MAD, 64 runs (164 atoms): 2,912 to 4,964 s each on 4 vCPUs (AMD EPYC, Intel Xeon).", "r²SCAN relaxation in our DFT code, 128 runs (164 atoms): 131 to 1,145 s each on 16 vCPUs (AMD EPYC, Intel Xeon).", "HSE06 single point in our DFT code, 4 runs (164 atoms): 548 to 1,209 s each on 16 vCPUs (AMD EPYC, Intel Xeon)."]}